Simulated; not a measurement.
{"fragment": "CH2OH", "formula": "CH3O", "covered_by": "O*, 15 in the cell, or 13.5 a nm²", "face": "Mo(321)", "about": "Part of a network of reactions for the thermal atomic layer deposition of Mo on itself. The slab was cut from the crystal at rev-vdW-DF2's lattice (a = 3.149 Å), and is 8.2 Å thick, with its lowest 45% of atoms held. It has narrow (110) terraces, between close-packed steps. In rev-vdW-DF2's tests of this slab with Cl, CO and an adatom, a finer k-mesh than the energies' moved an energy of adsorption by up to 0.02 eV (0.9%), a wider cell (where the site was the same) by 0.010 eV (0.5%), and more held layers by 0.007 eV (0.4%), where the percentages are of those energies' mean size.", "method": "Plane-wave PAW DFT in our DFT code. rev-vdW-DF2 made the structures and vibrations, from starts that learned potentials proposed, and r²SCAN+rVV10, optB88-vdW and RPBE are single points on those structures. optB88-vdW is close kin to rev-vdW-DF2, so their agreement shows little. RPBE has no dispersion, so it binds large fragments too weakly, to the slab and to each other. A star marks what is adsorbed. Energies are electronic, with no zero-point energy unless they say so. PET-MAD ran with D3 dispersion. The slab is Mo66, with its lowest 30 atoms held, in a cell of 1.11 nm² by 25 Å, with a dipole correction. Its k-mesh is 2×2 shifted for structures and 3×3 for energies, which are extrapolated from a Gaussian smearing of 0.2 eV. Each energy had a search for lower electronic states. rev-vdW-DF2's also tested for a magnet, and the other methods have spin only where it found one. In a bond or a structure the slab's atoms are marked (s) and the layer's (l), and z is from the slab's highest atom under the layer alone. Atoms count as bonded within 1.22 times the sum of their covalent radii plus 0.1 Å, and hollows of different stacking aren't told apart. Wavenumbers are with the slab held still, so by the reduced mass the stretch of a bond to one of its atoms is too low, by up to about half where that atom is much the lighter. The layer is held still too, so the stretch of a heavy atom's bond to one of its light atoms can be several times too low. The layer's copies are spectators, and whatever the equation names is added to them. Every structure has that same count, which stay whole on the slab but are arranged anew, and its energy is taken against the layer alone, as its own search arranged it, which needn't be the lowest way. What is added can squeeze the spectators into the rest of a small cell, which can cost more than on a wide face at this coverage. Only a metal atom that is added, bare or in a complex, may bond to spectators, and not if one of its ligands is their like. Any other bond to one counts as another species, and so as another step. Whether such a layer would form, or last at a process's temperature, isn't tested here.", "the_layer_alone_in_rev-vdW-DF2": {"copies_by_their_bonds": {"O to 3 Mo": 7, "O to 4 Mo": 5, "O to 2 Mo": 3}}, "known_errors": ["Against 9 binding energies of H, O and small molecules on Ru, Rh and Ir, derived from measurements, the mean absolute error was 0.33 eV (29% of the mean size) in rev-vdW-DF2, 0.49 (43%) in r²SCAN+rVV10, 0.33 (29%) in optB88-vdW and 0.29 (25%) in RPBE. In rev-vdW-DF2, all of them were too strong. RPBE's error is mostly that of NH₃ and two alkanes, which it binds too weakly or not at all. In rev-vdW-DF2, 7 differences between them of over 0.2 eV (0.61 on average) were 25% off, and 100% had the right sign. So rev-vdW-DF2 missed our pass mark (0.2 eV and 25%, with differences under 50% off and 85% right in sign). Trends between faces are barely tested. No measured case had a halogen, a precursor or a large ligand, or was on Mo or a compound.", "That check is of clean faces. Among spectators only two values were checked, water's binding among O on Ru and CO's barrier to burning among O on Rh (with 0.44 of a layer, against the measured 0.5), and the mean absolute error was 0.18 eV (20% of the mean size) in rev-vdW-DF2, 0.33 (37%) in r²SCAN+rVV10, 0.18 (21%) in optB88-vdW and 0.27 (30%) in RPBE. These are too few for a pass.", "A lower arrangement may exist. A fragment that is no step's reactant has seldom had such a start.", "Of 161 random states and tops on covered faces, a search twice as long from another seed found one lower by over 0.1 eV for 29 (18%), by 1.12 eV at most, and only a higher one for 25. It found one for 1 of the 2 that had none.", "In 14 random cases with no spin in the narrower cells, VASP's r²SCAN+rVV10 gave the saddles' heights over their two ends within 0.008 eV of this program's on average (1.0% of their mean size), and 0.04 eV at worst."], "search": "The learned potential PET-MAD relaxed 68 starts, and then 32 changes to the lowest. Some were set aside, as it bonded to a spectator (12 starts). Another learned potential relaxed the lowest again. DFT relaxed 3 of the proposed structures.", "reaction": "CH4(g) + H2O(g) → CH2OH* + 1.5 H2(g)", "in_rev-vdW-DF2": {"bonded": "C to 2 Mo; O to 1 Mo", "bonded_on_the_clean_face": "C to 2 Mo; O to 1 Mo", "bonds_to_the_slab_Å": {"C1–Mo(s)": [2.31, 2.49], "O4–Mo(s)": [2.18]}, "own_bonds_Å": {"C1–H2": 1.09, "C1–H3": 1.09, "C1–O4": 1.46, "O4–H5": 0.98}, "bader_charge_e": -0.17, "bader_charges_e": {"C1": 0.07, "H2": 0.09, "H3": 0.1, "O4": -1.02, "H5": 0.6}, "work_function_eV": {"the_layer_alone": 6.05, "with_it": 5.55}, "wavenumbers_cm-1": "130 133 165 338 429 674 685 846 1071 1126 1287 1398 3001 3105 3558", "to_the_nearest_spectators_Å": ["O4–O(l) 2.75", "C1–O(l) 2.90", "C1–O(l) 3.02"], "structure_Å": "C1 0.00 0.00 1.80; H2 1.01 0.35 2.04; H3 -0.35 -0.82 2.43; O4 -0.97 1.08 1.93; H5 -0.50 1.94 1.92; Mo(s) 0.79 -1.36 -0.13; Mo(s) -1.16 0.45 -0.15; O(l) 0.26 2.02 -0.34; O(l) 1.98 -2.03 1.22; O(l) -2.58 -0.81 0.47"}, "run_times": ["a search for a fragment's layers with the learned potential PET-MAD (92 atoms): 1,956 s on 16 vCPUs (AMD EPYC).", "anneals by molecular dynamics, and relaxations with a learned potential, and not DFT (81 atoms): 141 s on one shared H100.", "relaxations with a learned potential, and not DFT, 2 runs (81 to 86 atoms): 1 to 2 s each on one shared H100.", "rev-vdW-DF2 relaxation of a slab in our DFT code, 7 runs (81 to 86 atoms): 82 to 147 s each on 16 vCPUs (AMD EPYC, Intel Xeon).", "rev-vdW-DF2 single point on a slab in our DFT code, with a search for lower electronic states, 3 runs (81 to 86 atoms): 31 to 520 s each on 16 vCPUs (AMD EPYC).", "a search for a fragment's poses with the learned potential PET-MAD (71 atoms): 143 s on 16 vCPUs (AMD EPYC).", "a search for a fragment's poses among spectators with the learned potential PET-MAD (86 atoms): 365 s on 16 vCPUs (Intel Xeon).", "r²SCAN+rVV10 single point on a slab in our DFT code, with a search for lower electronic states, 2 runs (81 to 86 atoms): 199 to 219 s each on 16 vCPUs (AMD EPYC).", "optB88-vdW single point on a slab in our DFT code, with a search for lower electronic states, 2 runs (81 to 86 atoms): 70 to 76 s each on 16 vCPUs (AMD EPYC, Intel Xeon).", "RPBE single point on a slab in our DFT code, with a search for lower electronic states, 2 runs (81 to 86 atoms): 53 to 85 s each on 16 vCPUs (AMD EPYC, Intel Xeon).", "rev-vdW-DF2 force constants of an adsorbate by finite differences in our DFT code (86 atoms): 962 s on 16 vCPUs (Intel Xeon)."]}